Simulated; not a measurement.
{"formula": "Nb2CrPd9", "space_group": "P4/mmm", "property": "orbital make-up of the electronic states", "method": {"name": "r²SCAN, with Löwdin's projections of the states", "program": "our DFT code", "known_error": "In our tests on 61 crystals, our DFT code and VASP agreed within 0.05 eV on a centre and 1 point on a share nine times in ten, but another choice of orbitals often changes a share by 10 to 60% of itself, and typically moves a centre by 0.1 eV, or by 0.3 for an early metal's d and 0.7 for a metal's p."}, "notes": ["Our DFT code projects the states on free atoms' orbitals, made orthogonal by Löwdin's method, and our own script averages over energy, so counts and shares are approximate.", "A shell's centre is the mean energy of the middle 80% of its filled states, over all its element's atoms, and its marks are the means around their 10% and 90% points. Its count includes its share of the bonds, so a formally empty shell has one too.", "Energies are from the Fermi level, and states are counted down to −12 eV, or −17 for Nb 4d and Cr 3d. A shell may have gaps between its marks, so its centre is a mean and needn't be a level. Weight in a distant band can pull a mark far out, and the centre too.", "Densities of states are of both spins, and are converged to about 5%, except beside narrow peaks and in dips. Those at the Fermi level are averaged over about 0.1 eV, so beside a steep edge they take in its tail.", "The rest of the states lies in shells that aren't named, such as most elements' outer s, or in no orbital, as between the atoms. Most metals' empty p shells aren't projected on, so their neighbours' counts and shares take in part of that weight.", "The remaining notes are on the crystal's structure and ground state.", "r²SCAN puts the magnetic metals Cr, Fe and Co too low in energy beside many of their compounds, so one that has been made can seem unstable, most of all where that element is among its competing phases.", "r²SCAN can give a metal moments that are too large, or that the real one lacks, and can choose the wrong order."], "caution": "The crystal's structure or ground state is in some doubt; see the notes after the results.", "structure": {"cell": {"a": 3.929, "c": 11.807}, "sites": [["Nb", "2g", 0, 0, 0.3256], ["Cr", "1a", 0, 0, 0], ["Pd", "1c", 0.5, 0.5, 0], ["Pd", "2e", 0, 0.5, 0.5], ["Pd", "2h", 0.5, 0.5, 0.3369], ["Pd", "4i", 0, 0.5, 0.1711]], "relaxed_in": "r²SCAN", "starting_structure": "a calculated one from the Alexandria database"}, "values": {"filled_shells": {"Nb 4d": {"electrons_per_atom": 4.0, "centre_eV": -3.61, "lower_mark_eV": -5.8, "upper_mark_eV": -0.8}, "Cr 3d": {"electrons_per_atom": 4.9, "centre_eV": -1.44, "lower_mark_eV": -4.1, "upper_mark_eV": -0.4}, "Pd 4d": {"electrons_per_atom": 9.2, "centre_eV": -3.61, "lower_mark_eV": -5.5, "upper_mark_eV": -1.6}}, "states_at_the_fermi_level_per_eV_per_atom": 0.28, "mean_states_per_eV_per_atom_in_ranges_from_the_fermi_level": {"−1.5 to 0 eV": 0.74, "−0.3 to 0 eV": 0.29, "0 to 0.3 eV": 0.46, "0 to 1.5 eV": 0.91}, "shares_at_the_fermi_level_percent": {"Nb 4d": 38, "Pd 4d": 27, "Cr 3d": 20, "the rest": 16}, "states_at_the_fermi_level_per_eV_per_atom_of_its_element": {"Nb 4d": 0.64, "Cr 3d": 0.66, "Pd 4d": 0.1}}, "ground_state": {"method": "r²SCAN", "program": "our DFT code", "energy_above_hull_meV_per_atom": 18, "magnetic_order": "ferromagnetic", "kind_of_order_is_decided_in_this_method": false}, "notes_on_the_results": {"notes": ["Within 1.5 eV of the Fermi level the density of states, per eV and atom and averaged over about 0.1 eV, is highest (1.45) at +0.50 eV. It stays above half of that from +0.23 to +1.03 eV. Within 1.5 eV of the Fermi level it is lowest (0.28) at the Fermi level.", "The remaining notes are on the crystal's structure and ground state.", "The magnetic order is undecided, since the lowest states are too close to rank with confidence."]}, "run_times": {"this_property": ["Our DFT code, r²SCAN single point with density of states (12 atoms, 243 k-points, 1,734-point k-mesh for the density of states, spin-polarised): 28 s on 16 vCPUs (AMD EPYC)."]}}